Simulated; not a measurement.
{"series": "Core levels after adsorption of AcOH on amorphous HfO₂", "what_changes": "how the surface is ended", "about": "These values are gathered from the members' own records, and the series may have further members that aren't given here. A pair of members is compared in the methods that have both. The methods disagree on it if two put it in opposite orders, each by more than any stated margin, and it's otherwise too close to tell if one is within that margin. Signs are counted likewise. A percentage is null where the mean size is within the margin. Agreement between methods doesn't show that they're right.", "quantities": [{"quantity": "O 1s binding energy from the clean face's vacuum level, in eV", "methods_and_checks": ["Plane-wave PAW DFT in VASP 6.6.1, as the difference of total energies with and without a core hole, corrected on a surface for the hole's periodic images. Each functional takes the same structure, which r²SCAN+rVV10 in our DFT code relaxed, mostly from a learned potential's proposal. Each element's binding energies are tied to one measured line, so the functionals' agreement on their size shows little, and it's their changes between members that test them. The runs have a frozen core, and on our test molecules r²SCAN's 2p shifts of Al, Si, P and S were on average 6 to 7% larger than all-electron PySCF's, by up to 0.6 eV, and some metals' were off by as large a share or more. A small shift whose initial- and final-state parts nearly cancel can be off by a larger one. A member with unlike atoms of an element gives the sort that its note names. Unless the quantity names an element, that atom can be of another element from one member to the next, as the one that binds comes first. Outside metals each face has its own zero, its vacuum level, so a change of binding energy between faces includes that of their potentials, and spectra wouldn't show it as it stands. Members can differ in their site and coverage, and their own records have the known errors."], "members": [{"member": "amorphous HfO₂ with 6.7 F per nm²", "note": "1s of O in AcOH, bonded to C, and to Hf of the surface; its sort is unchecked against measurements", "r²SCAN": 538.78, "HSE06": 538.79, "PBEsol": 538.77}, {"member": "amorphous HfO₂ with 6.7 OH per nm²", "note": "1s of O in AcOH, bonded to C, and to Hf of the surface; its sort is unchecked against measurements", "r²SCAN": 537.33, "HSE06": 537.34, "PBEsol": 537.29}], "agreement": {"margin": 0.1, "all methods": {"on_each_member's_sign": {"agree": 2, "disagree": 0}, "on_each_pair's_order": {"agree": 1, "disagree": 0}}, "HSE06 against r²SCAN": {"on_each_member's_sign": {"agree": 2, "disagree": 0}, "on_each_pair's_order": {"agree": 1, "disagree": 0}, "mean_absolute_difference_as_percent_of_the_mean_size": 0.0, "mean_absolute_difference_in_changes_between_members_as_percent_of_their_mean_size": 0.0}, "PBEsol against r²SCAN": {"on_each_member's_sign": {"agree": 2, "disagree": 0}, "on_each_pair's_order": {"agree": 1, "disagree": 0}, "mean_difference": -0.025, "mean_absolute_difference_as_percent_of_the_mean_size": 0.0, "mean_absolute_difference_in_changes_between_members_as_percent_of_their_mean_size": 2.1}}}, {"quantity": "shift from free AcOH's O bonded to C, in eV", "methods_and_checks": ["Plane-wave PAW DFT in VASP 6.6.1, as the difference of total energies with and without a core hole, corrected on a surface for the hole's periodic images. Each functional takes the same structure, which r²SCAN+rVV10 in our DFT code relaxed, mostly from a learned potential's proposal. Each element's binding energies are tied to one measured line, so the functionals' agreement on their size shows little, and it's their changes between members that test them. The runs have a frozen core, and on our test molecules r²SCAN's 2p shifts of Al, Si, P and S were on average 6 to 7% larger than all-electron PySCF's, by up to 0.6 eV, and some metals' were off by as large a share or more. A small shift whose initial- and final-state parts nearly cancel can be off by a larger one. A member with unlike atoms of an element gives the sort that its note names. Unless the quantity names an element, that atom can be of another element from one member to the next, as the one that binds comes first. Outside metals each face has its own zero, its vacuum level, so a change of binding energy between faces includes that of their potentials, and spectra wouldn't show it as it stands. Members can differ in their site and coverage, and their own records have the known errors."], "members": [{"member": "amorphous HfO₂ with 6.7 F per nm²", "note": "1s of O in AcOH, bonded to C, and to Hf of the surface; counted from free AcOH's O bonded to C; its sort is unchecked against measurements", "r²SCAN": 0.6, "HSE06": 0.6, "PBEsol": 0.51}, {"member": "amorphous HfO₂ with 6.7 OH per nm²", "note": "1s of O in AcOH, bonded to C, and to Hf of the surface; counted from free AcOH's O bonded to C; its sort is unchecked against measurements", "r²SCAN": -0.86, "HSE06": -0.86, "PBEsol": -0.97}], "agreement": {"margin": 0.1, "all methods": {"on_each_member's_sign": {"agree": 2, "disagree": 0}, "on_each_pair's_order": {"agree": 1, "disagree": 0}}, "HSE06 against r²SCAN": {"on_each_member's_sign": {"agree": 2, "disagree": 0}, "on_each_pair's_order": {"agree": 1, "disagree": 0}, "mean_difference": 0.0, "mean_absolute_difference_as_percent_of_the_mean_size": 0.0, "mean_absolute_difference_in_changes_between_members_as_percent_of_their_mean_size": 0.0}, "PBEsol against r²SCAN": {"on_each_member's_sign": {"agree": 2, "disagree": 0}, "on_each_pair's_order": {"agree": 1, "disagree": 0}, "mean_difference": -0.1, "mean_absolute_difference_as_percent_of_the_mean_size": 13.7, "mean_absolute_difference_in_changes_between_members_as_percent_of_their_mean_size": 1.4}}}, {"quantity": "C 1s binding energy from the clean face's vacuum level, in eV", "methods_and_checks": ["Plane-wave PAW DFT in VASP 6.6.1, as the difference of total energies with and without a core hole, corrected on a surface for the hole's periodic images. Each functional takes the same structure, which r²SCAN+rVV10 in our DFT code relaxed, mostly from a learned potential's proposal. Each element's binding energies are tied to one measured line, so the functionals' agreement on their size shows little, and it's their changes between members that test them. The runs have a frozen core, and on our test molecules r²SCAN's 2p shifts of Al, Si, P and S were on average 6 to 7% larger than all-electron PySCF's, by up to 0.6 eV, and some metals' were off by as large a share or more. A small shift whose initial- and final-state parts nearly cancel can be off by a larger one. A member with unlike atoms of an element gives the sort that its note names. Unless the quantity names an element, that atom can be of another element from one member to the next, as the one that binds comes first. Outside metals each face has its own zero, its vacuum level, so a change of binding energy between faces includes that of their potentials, and spectra wouldn't show it as it stands. Members can differ in their site and coverage, and their own records have the known errors."], "members": [{"member": "amorphous HfO₂ with 6.7 F per nm²", "note": "1s of C in AcOH, bonded to 2 O and C; its own record has a doubt; its sort is unchecked against measurements. Its energy was slow to settle, probably as electrons drifted into a level that the hole pulls down, so every functional's value may include some or all of that transfer.", "HSE06": 295.77, "PBEsol": 295.05}, {"member": "amorphous HfO₂ with 6.7 OH per nm²", "note": "1s of C in AcOH, bonded to 2 O and C; its own record has a doubt; its sort is unchecked against measurements. Its energy was slow to settle, probably as electrons drifted into a level that the hole pulls down, so every functional's value may include some or all of that transfer.", "r²SCAN": 293.88, "HSE06": 294.33, "PBEsol": 293.73}]}, {"quantity": "shift from free AcOH's C bonded to 2 O and C, in eV", "methods_and_checks": ["Plane-wave PAW DFT in VASP 6.6.1, as the difference of total energies with and without a core hole, corrected on a surface for the hole's periodic images. Each functional takes the same structure, which r²SCAN+rVV10 in our DFT code relaxed, mostly from a learned potential's proposal. Each element's binding energies are tied to one measured line, so the functionals' agreement on their size shows little, and it's their changes between members that test them. The runs have a frozen core, and on our test molecules r²SCAN's 2p shifts of Al, Si, P and S were on average 6 to 7% larger than all-electron PySCF's, by up to 0.6 eV, and some metals' were off by as large a share or more. A small shift whose initial- and final-state parts nearly cancel can be off by a larger one. A member with unlike atoms of an element gives the sort that its note names. Unless the quantity names an element, that atom can be of another element from one member to the next, as the one that binds comes first. Outside metals each face has its own zero, its vacuum level, so a change of binding energy between faces includes that of their potentials, and spectra wouldn't show it as it stands. Members can differ in their site and coverage, and their own records have the known errors."], "members": [{"member": "amorphous HfO₂ with 6.7 F per nm²", "note": "1s of C in AcOH, bonded to 2 O and C; counted from free AcOH's C bonded to 2 O and C; its own record has a doubt; its sort is unchecked against measurements. Its energy was slow to settle, probably as electrons drifted into a level that the hole pulls down, so every functional's value may include some or all of that transfer.", "HSE06": 0.29, "PBEsol": -0.11}, {"member": "amorphous HfO₂ with 6.7 OH per nm²", "note": "1s of C in AcOH, bonded to 2 O and C; counted from free AcOH's C bonded to 2 O and C; its own record has a doubt; its sort is unchecked against measurements. Its energy was slow to settle, probably as electrons drifted into a level that the hole pulls down, so every functional's value may include some or all of that transfer.", "r²SCAN": -1.38, "HSE06": -1.15, "PBEsol": -1.44}]}, {"quantity": "shift from free AcOH's O bonded to H and C, in eV", "methods_and_checks": ["Plane-wave PAW DFT in VASP 6.6.1, as the difference of total energies with and without a core hole, corrected on a surface for the hole's periodic images. Each functional takes the same structure, which r²SCAN+rVV10 in our DFT code relaxed, mostly from a learned potential's proposal. Each element's binding energies are tied to one measured line, so the functionals' agreement on their size shows little, and it's their changes between members that test them. The runs have a frozen core, and on our test molecules r²SCAN's 2p shifts of Al, Si, P and S were on average 6 to 7% larger than all-electron PySCF's, by up to 0.6 eV, and some metals' were off by as large a share or more. A small shift whose initial- and final-state parts nearly cancel can be off by a larger one. A member with unlike atoms of an element gives the sort that its note names. Unless the quantity names an element, that atom can be of another element from one member to the next, as the one that binds comes first. Outside metals each face has its own zero, its vacuum level, so a change of binding energy between faces includes that of their potentials, and spectra wouldn't show it as it stands. Members can differ in their site and coverage, and their own records have the known errors."], "members": [{"member": "amorphous HfO₂ with 6.7 F per nm²", "note": "1s of O in AcOH, bonded to H and C; counted from free AcOH's O bonded to H and C; its sort is unchecked against measurements", "HSE06": 0.03, "PBEsol": -0.09}, {"member": "amorphous HfO₂ with 6.7 OH per nm²", "note": "1s of O in AcOH, bonded to H and C; counted from free AcOH's O bonded to H and C; its sort is unchecked against measurements", "r²SCAN": -1.89, "HSE06": -1.88, "PBEsol": -1.98}]}, {"quantity": "shift from free AcOH's C bonded to 3 H and C, in eV", "methods_and_checks": ["Plane-wave PAW DFT in VASP 6.6.1, as the difference of total energies with and without a core hole, corrected on a surface for the hole's periodic images. Each functional takes the same structure, which r²SCAN+rVV10 in our DFT code relaxed, mostly from a learned potential's proposal. Each element's binding energies are tied to one measured line, so the functionals' agreement on their size shows little, and it's their changes between members that test them. The runs have a frozen core, and on our test molecules r²SCAN's 2p shifts of Al, Si, P and S were on average 6 to 7% larger than all-electron PySCF's, by up to 0.6 eV, and some metals' were off by as large a share or more. A small shift whose initial- and final-state parts nearly cancel can be off by a larger one. A member with unlike atoms of an element gives the sort that its note names. Unless the quantity names an element, that atom can be of another element from one member to the next, as the one that binds comes first. Outside metals each face has its own zero, its vacuum level, so a change of binding energy between faces includes that of their potentials, and spectra wouldn't show it as it stands. Members can differ in their site and coverage, and their own records have the known errors."], "members": [{"member": "amorphous HfO₂ with 6.7 F per nm²", "note": "1s of C in AcOH, bonded to 3 H and C; counted from free AcOH's C bonded to 3 H and C; its sort is unchecked against measurements", "HSE06": 0.04, "PBEsol": -0.05}, {"member": "amorphous HfO₂ with 6.7 OH per nm²", "note": "1s of C in AcOH, bonded to 3 H and C; counted from free AcOH's C bonded to 3 H and C; its sort is unchecked against measurements", "r²SCAN": -0.87, "HSE06": -0.82, "PBEsol": -0.97}]}, {"quantity": "shift from the substrate's own line, of a surface atom that the species has changed, in eV", "methods_and_checks": ["Plane-wave PAW DFT in VASP 6.6.1, as the difference of total energies with and without a core hole, corrected on a surface for the hole's periodic images. Each functional takes the same structure, which r²SCAN+rVV10 in our DFT code relaxed, mostly from a learned potential's proposal. Each element's binding energies are tied to one measured line, so the functionals' agreement on their size shows little, and it's their changes between members that test them. The runs have a frozen core, and on our test molecules r²SCAN's 2p shifts of Al, Si, P and S were on average 6 to 7% larger than all-electron PySCF's, by up to 0.6 eV, and some metals' were off by as large a share or more. A small shift whose initial- and final-state parts nearly cancel can be off by a larger one. A member with unlike atoms of an element gives the sort that its note names. Unless the quantity names an element, that atom can be of another element from one member to the next, as the one that binds comes first. Outside metals each face has its own zero, its vacuum level, so a change of binding energy between faces includes that of their potentials, and spectra wouldn't show it as it stands. Members can differ in their site and coverage, and their own records have the known errors."], "members": [{"member": "amorphous HfO₂ with 6.7 F per nm²", "note": "4f7/2 of surface Hf bonded to 3 O and 3 F, and to O of the species; its sort is unchecked against measurements", "r²SCAN": 0.68, "HSE06": 0.72, "PBEsol": 0.63}, {"member": "amorphous HfO₂ with 6.7 OH per nm²", "note": "4f7/2 of surface Hf bonded to 6 O, and to O of the species; its sort is unchecked against measurements", "r²SCAN": 0.38, "HSE06": 0.41, "PBEsol": 0.36}], "agreement": {"margin": 0.1, "all methods": {"on_each_member's_sign": {"agree": 2, "disagree": 0}, "on_each_pair's_order": {"agree": 1, "disagree": 0}}, "HSE06 against r²SCAN": {"on_each_member's_sign": {"agree": 2, "disagree": 0}, "on_each_pair's_order": {"agree": 1, "disagree": 0}, "mean_difference": 0.035, "mean_absolute_difference_as_percent_of_the_mean_size": 6.6, "mean_absolute_difference_in_changes_between_members_as_percent_of_their_mean_size": 3.3}, "PBEsol against r²SCAN": {"on_each_member's_sign": {"agree": 2, "disagree": 0}, "on_each_pair's_order": {"agree": 1, "disagree": 0}, "mean_difference": -0.035, "mean_absolute_difference_as_percent_of_the_mean_size": 6.6, "mean_absolute_difference_in_changes_between_members_as_percent_of_their_mean_size": 10.0}}}]}